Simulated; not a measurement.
{"formula": "BaIn2CrF8", "space_group": "P-1", "property": "band gap and magnetic moments under pressure", "method": {"name": "r²SCAN+U (U = 1 eV on Cr), from cells of slightly less and more volume with the shape and atoms relaxed, at 0 K", "program": "dft", "known_error": "In our tests of r²SCAN on nine mostly stiff crystals without moments, the gap's dE/d ln V was on average 1.0 eV from the measured one and its dE/dP 7 meV per GPa, though a soft crystal's error per GPa can be many times that, and those tests say nothing of a magnet's slopes."}, "notes": ["The remaining notes are on the crystal's structure and ground state.", "In our tests on five chlorides and bromides, the gap in r²SCAN with a U was up to 1.5 eV too narrow. We have tested no fluoride, whose gap may be several eV too narrow.", "r²SCAN+U can choose the wrong magnetic order, or give one to a crystal that really has none."], "caution": "Some of these results are doubtful; see the notes after them.", "values": {"gap_slope_with_pressure_meV_per_GPa": null, "gap_slope_with_log_volume_eV": null, "least_direct_gap_slope_with_log_volume_eV": null, "log_moment_slope_with_log_volume": 0.02, "hydrostatic_bulk_modulus_GPa": 33.5}, "structure": {"cell": {"a": 6.334, "b": 4.317, "c": 7.589, "alpha": 80.39, "beta": 77.21, "gamma": 74.98}, "sites": [["Ba", "1a", 0, 0, 0], ["In", "2i", 0.4315, 0.4305, 0.6804], ["Cr", "1b", 0, 0, 0.5], ["F", "2i", 0.0678, 0.6041, 0.6665], ["F", "2i", 0.2221, 0.836, 0.2864], ["F", "2i", 0.3468, -0.0366, 0.7217], ["F", "2i", 0.2861, 0.4117, 0.9516]], "relaxed_in": "r²SCAN+U (U = 1 eV on Cr)", "starting_structure": "a calculated one from the Alexandria database"}, "ground_state": {"method": "r²SCAN+U", "program": "dft", "energy_above_hull_meV_per_atom": 82, "band_gap_eV": 2.61, "magnetic_order": "ferromagnetic", "kind_of_order_is_decided_in_this_method": false}, "notes_on_the_results": {"notes": ["With 2% less and more volume (steps of 0.02 in ln V), and the shape and atoms relaxed, in the same magnetic order, the pressure changes by +0.70 and −0.64 GPa, which is a bulk modulus of 33.5 GPa. Each 1% of volume changes a by 0.53%, b by 0.23% and c by 0.66%, and the angles too.", "The r²SCAN+U gap changes by −57 meV when squeezed and by +39 meV when stretched. Those make no single slope. The squeezed side alone gives a dE/d ln V of 2.83 eV and the stretched side 1.94, and neither counts as a result.", "The least direct gap changes by −57 meV when squeezed and by +39 meV when stretched. Those make no single slope. The squeezed side alone gives a dE/d ln V of 2.83 eV and the stretched side 1.94, and neither counts as a result.", "The integral of the spin density's size, which is 0.34 μB per atom, changes by −0.04% when squeezed and by +0.04% when stretched, so d ln m/d ln V is 0.02. The net moment doesn't change.", "The remaining notes are on the crystal's structure and ground state.", "The crystal's relaxation moved far from the starting structure.", "The magnetic order is undecided, since the lowest states are too close to rank with confidence.", "The gap depends on the order: in r²SCAN+U and on the same k-points, another state, with opposed spins and no net moment, has a gap that is 0.05 eV wider."]}, "run_times": {"this_property": ["r²SCAN+U relaxation in a fixed cell, 11 runs (12 atoms, 200 k-points, spin-polarised): from 24 s (1 step) to 54 s (6 steps) on 16 vCPUs (AMD EPYC), summing to 7.9 min.", "r²SCAN+U single point with band energies, 3 runs (12 atoms, 200 k-points, bands at 110 k-points, spin-polarised): 26 to 43 s each on 16 vCPUs (AMD EPYC), summing to 1.7 min.", "Together these used 2.6 vCPU-hours."]}}